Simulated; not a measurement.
{"formula": "MgHg3Se4", "space_group": "I-42m", "property": "effective masses", "method": {"name": "r²SCAN+rVV10 without spin–orbit coupling or phonons, as the bare bands' conductivity masses, averaged over each edge's carriers at 300 K", "program": "The DFT code and BoltzTraP2 26.3.1"}, "notes": ["A carrier's mass is the harmonic mean over directions.", "The distance to the next band is the least at one k-point, among the states within 0.1 eV of the edge.", "A density-of-states mass gives the effective density of states at 300 K, and can lie under the conductivity mass where a band isn't parabolic.", "Spin–orbit coupling on its heavy atoms can change the masses markedly.", "Spin–orbit coupling splits a degenerate valence top, and can make the holes' density-of-states mass lighter.", "The remaining notes are on the crystal's structure and ground state.", "The ground state's two gaps alone don't show whether spin–orbit coupling has inverted the bands."], "caution": "Some of these results are doubtful; see the notes after them.", "structure": {"cell": {"a": 6.089, "c": 12.171}, "sites": [["Mg", "2a", 0, 0, 0], ["Hg", "2b", 0, 0, 0.5], ["Hg", "4d", 0, 0.5, 0.25], ["Se", "8i", 0.2431, 0.2431, 0.1218]], "relaxed_in": "r²SCAN+rVV10", "starting_structure": "a calculated one from the Alexandria database"}, "values": {"electron_mass_mₑ": 0.05, "electron_masses_by_direction_mₑ": {"in the ab plane": 0.048, "along c": 0.053}, "electron_density_of_states_mass_mₑ": 0.043, "effective_density_of_conduction_states_at_300_K_per_cm3": 2.2e+17, "conduction_bottom_at": "Γ", "distance_to_the_next_conduction_band_eV": 2.67, "hole_mass_mₑ": 0.78, "hole_masses_by_direction_mₑ": {"in the ab plane": 0.79, "along c": 0.77}, "hole_density_of_states_mass_mₑ": 1.8, "effective_density_of_valence_states_at_300_K_per_cm3": 5.8e+19, "valence_top_at": "Γ", "distance_to_the_next_valence_band_eV": 0.0}, "ground_state": {"method": "r²SCAN+rVV10", "program": "dft", "energy_above_hull_meV_per_atom": 36, "magnetic_order": "none"}, "notes_on_the_results": {"notes": ["Two bands meet at the valence top.", "The gap of these bands, 0.30 eV, is well under HSE06's with spin–orbit coupling, 0.66, so a light band's mass is probably too light.", "The remaining notes are on the crystal's structure and ground state.", "In r²SCAN+rVV10, a gap as narrow as this crystal's is often half the real one, or less."], "on_the_method": {"known_error": "These bands' gap is far from HSE06's, which our tests don't cover, and a light band's mass can then be off by a factor of two or more."}}, "run_times": {"this_property": ["r²SCAN+rVV10 single point with band energies (8 atoms, 5×5×5 k-mesh, bands at 30 k-points): 14 s on 4 vCPUs (AMD EPYC).", "r²SCAN+rVV10 single point with band energies, 5 runs (8 atoms, 5×5×5 k-mesh): from 11 s (bands at 251 k-points) to 15 s (bands at 320 k-points) on 16 vCPUs (AMD EPYC), summing to 67 s.", "BoltzTraP2, band interpolation and Boltzmann transport (8 atoms, 4 bands, 645 irreducible k-points): 13 s on 4 vCPUs (Intel Xeon).", "Together these used 20 vCPU-minutes."]}}